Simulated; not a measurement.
{"formula": "MgI2", "space_group": "P-3m1", "property": "relaxed structure and ground state", "method": {"name": "B3LYP", "program": "dft", "in_general": "The crystal is relaxed with density functional theory in a plane-wave PAW code, using B3LYP, a hybrid functional that was fitted to molecules, with a fifth of exact exchange, with spin. DFT starts from a learned potential's guess (PET-MAD or PET-OMat) where that lies near the starting structure, and from the starting structure too where the guess goes far. A few collinear magnetic orders are tried wherever a moment survives, and the relaxation keeps the starting symmetry unless such an order lowers it. All this is at 0 K, for perfectly ordered crystals, without zero-point energy, spin–orbit coupling, a Hubbard U or long-range dispersion forces. Here r²SCAN relaxes each crystal first and searches its magnetic orders. B3LYP then relaxes it again on a coarser k-mesh, and its energy is corrected to the usual mesh by the change that r²SCAN shows between the two. In HSE06, where we tested it, that leaves an error of about 2 meV per atom in an insulator, and up to 20 in a metal. Where both functionals give a crystal no moments and a gap of over 0.15 eV, and r²SCAN shows that the coarser mesh displaces its structure, that is corrected in the same way.", "caveats": ["Spin–orbit coupling, which is left out, may narrow this gap. In our tests on 207 iodides, pooled over methods from PBE and r²SCAN to hybrids and G₀W₀, it took 0.2 eV off the gap in the median, and up to 0.5."]}, "caution": "Some of these results are doubtful; see the notes after them.", "values": {"volume_Å3_per_atom": 59.14, "density_g_per_cm3": 2.6, "formation_energy_eV_per_atom": -1.253, "band_gap_eV": 5.02, "least_direct_gap_eV": 5.23, "magnetic_order": "none"}, "structure": {"cell": {"a": 4.264, "c": 11.267}, "sites": [["Mg", "1a", 0, 0, 0], ["I", "2d", "1/3", "2/3", 0.1472]], "relaxed_in": "B3LYP", "starting_structure": "a measured one from the Crystallography Open Database", "before_relaxation": {"space_group": "P-3m1", "cell": {"a": 4.154, "c": 6.862}, "sites": [["Mg", "1a", 0, 0, 0], ["I", "2d", "1/3", "2/3", 0.2424]]}}, "measured": ["The calculation began from the structure of COD 2013551 (Brogan et al., Acta Crystallographica C, 2003, doi:10.1107/S0108270103025769)."], "notes_on_the_results": {"notes": ["Relaxed MgI₂: space group P-3m1, 3 atoms in the primitive cell, 59.14 Å³ per atom, 2.60 g/cm³", "Neighbours: Mg has 6 I at 2.97 Å [MgI₆ octahedron]. I has 3 Mg at 2.97 Å.", "The strongest bonds, judged by their lengths, form layers.", "Formation energy: −1.253 eV per atom, from hcp Mg (space group P6_3/mmc) and solid I₂ (space group Cmce).", "Magnetism: no moments.", "r²SCAN had relaxed the crystal to 36.31 Å³ per atom.", "Band gap (B3LYP): 5.02 eV, indirect, from Γ to L. The least direct gap is 5.23 eV, at Γ. Spin–orbit coupling, which is left out, may narrow this gap. In our tests on 207 iodides, pooled over methods from PBE and r²SCAN to hybrids and G₀W₀, it took 0.2 eV off the gap in the median, and up to 0.5. On this structure r²SCAN's gap is 4.30 eV, and its least direct gap is 4.67 eV."], "on_the_method": {"caveats": ["Its layers, chains or molecules are all but unbound in this functional, so its volume probably depends on where the relaxation stopped."]}}, "run_times": {"this_calculation": ["r²SCAN single point, 3 runs (3 atoms): from 2 s (36 k-points) to 3 s (243 k-points) on 4 vCPUs (AMD EPYC), summing to 8 s.", "r²SCAN relaxation, 2 runs (3 atoms): 4 s (144 k-points, 6 steps) and 5 s (450 k-points, 3 steps) on 4 vCPUs (AMD EPYC).", "B3LYP relaxation, 2 runs (3 atoms, 36 k-points): 6 s (2 steps) and 33 s (21 steps) on 16 vCPUs (AMD EPYC).", "r²SCAN single point with band energies, 2 runs (3 atoms, 54 k-points): 3 s (bands at 11 k-points) and 4 s (bands at 58 k-points) on 4 vCPUs (AMD EPYC).", "B3LYP single point with band energies (3 atoms, 36 k-points, bands at 1 k-point): 13 s on 16 vCPUs (Intel Xeon).", "Together these used 15 vCPU-minutes."]}}